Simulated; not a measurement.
{"formula": "C20H17NO2", "space_group": "P1", "property": "spin–orbit splittings at the band edges", "method": {"name": "r²SCAN with spin–orbit coupling", "program": "dft", "known_error": "In our tests on 11 semiconductors with no atom heavier than tellurium, r²SCAN's split-off energies were typically 5% under the measured ones (in Carrier and Wei, arXiv:cond-mat/0403409), while its gaps are usually too narrow, and its spin splittings have had only one test against measurement (Sakano et al., arXiv:1205.3005)."}, "notes": ["The bands, and so the gap, were made self-consistent with spin–orbit coupling, with no atom moved.", "Coordinates of k are in the reciprocal axes of the conventional cell.", "The remaining notes are on the crystal's structure and ground state.", "In a crystal of molecules, the gap in r²SCAN+rVV10 was typically 35 to 45% narrower than by G₀W₀ in our tests."], "structure": {"cell": {"a": 7.024, "b": 10.581, "c": 10.362, "alpha": 69.91, "beta": 79.85, "gamma": 80.49}, "sites": [["C", "1a", 0, 0, 0], ["C", "1a", -0.0179, 0.3352, 0.6175], ["C", "1a", 0.0006, 0.7984, 0.2002], ["C", "1a", 0.0678, 0.1211, 0.688], ["C", "1a", 0.0827, 0.9227, 0.9126], ["C", "1a", 0.0866, 0.7186, 0.12], ["C", "1a", 0.0949, 0.1665, 0.5434], ["C", "1a", 0.113, 0.9823, 0.7635], ["C", "1a", 0.1274, 0.78, 0.9743], ["C", "1a", 0.127, 0.5687, 0.1851], ["C", "1a", 0.167, 0.084, 0.4635], ["C", "1a", 0.1902, 0.895, 0.6829], ["C", "1a", 0.1869, 0.0993, 0.3125], ["C", "1a", 0.2079, 0.6988, 0.8887], ["C", "1a", 0.215, 0.95, 0.5372], ["C", "1a", 0.2384, 0.754, 0.7485], ["C", "1a", 0.2645, 0.2269, 0.2105], ["C", "1a", 0.316, 0.9672, 0.3131], ["C", "1a", 0.3595, 0.3698, 0.8231], ["C", "1a", 0.4158, 0.2226, 0.8208], ["C", "1a", 0.4643, 0.3847, 0.598], ["C", "1a", 0.4867, 0.2484, 0.6698], ["C", "1a", 0.4944, 0.5858, 0.3908], ["C", "1a", 0.519, 0.4428, 0.4541], ["C", "1a", 0.5511, 0.6433, 0.2532], ["C", "1a", 0.569, 0.1417, 0.914], ["C", "1a", 0.5682, 0.1672, 0.5898], ["C", "1a", 0.6038, 0.3567, 0.3737], ["C", "1a", 0.6239, 0.2156, 0.447], ["C", "1a", 0.6363, 0.5629, 0.1676], ["C", "1a", 0.6604, 0.7762, 0.9588], ["C", "1a", 0.6647, 0.4187, 0.2275], ["C", "1a", 0.693, 0.6255, 0.0238], ["C", "1a", 0.6786, 0.9989, 0.5147], ["C", "1a", 0.7319, 0.8539, 0.5307], ["C", "1a", 0.7528, 0.3416, 0.141], ["C", "1a", 0.7798, 0.5453, 0.9441], ["C", "1a", 0.8099, 0.404, 0.002], ["C", "1a", 0.9169, 0.4792, 0.6009], ["C", "1a", 0.9559, 0.9384, 0.1406], ["H", "1a", 0.0404, 0.5325, 0.5963], ["H", "1a", 0.0383, 0.516, 0.148], ["H", "1a", 0.0413, 0.0952, 0.2906], ["H", "1a", 0.0936, 0.5392, 0.2974], ["H", "1a", 0.1787, 0.3155, 0.2298], ["H", "1a", 0.2435, 0.5911, 0.9369], ["H", "1a", 0.208, 0.3895, 0.8649], ["H", "1a", 0.2793, 0.5321, 0.1608], ["H", "1a", 0.2818, 0.9203, 0.2428], ["H", "1a", 0.2975, 0.6908, 0.6846], ["H", "1a", 0.2527, 0.2337, 0.1046], ["H", "1a", 0.2861, 0.1694, 0.8496], ["H", "1a", 0.4164, 0.2295, 0.2189], ["H", "1a", 0.4701, 0.9836, 0.2921], ["H", "1a", 0.4293, 0.6484, 0.4543], ["H", "1a", 0.455, 0.3964, 0.8803], ["H", "1a", 0.5113, 0.1186, 0.0234], ["H", "1a", 0.505, 0.8123, -0.0408], ["H", "1a", 0.5309, 0.7523, 0.2068], ["H", "1a", 0.6214, 0.0464, 0.8942], ["H", "1a", 0.633, 0.7931, 0.6134], ["H", "1a", 0.693, 0.1986, 0.8929], ["H", "1a", 0.729, 0.8071, 0.8515], ["H", "1a", 0.721, 0.8283, 0.0139], ["H", "1a", 0.7746, 0.2326, 0.1851], ["H", "1a", 0.7234, 0.8367, 0.4343], ["H", "1a", 0.8274, 0.594, 0.835], ["H", "1a", 0.8806, 0.8209, 0.5569], ["H", "1a", 0.8502, 0.5278, 0.5059], ["H", "1a", 0.8777, 0.3433, 0.9368], ["H", "1a", 0.8851, 0.9986, 0.2056], ["H", "1a", 0.8104, 0.487, 0.6888], ["H", "1a", 0.9663, 0.108, 0.9545], ["H", "1a", 0.9683, 0.7507, 0.3113], ["O", "1a", 0.0399, 0.3026, 0.4983], ["O", "1a", 0.2823, 0.8725, 0.4535], ["O", "1a", 0.3848, 0.4612, 0.6803], ["O", "1a", 0.6041, 0.0296, 0.6332], ["N", "1a", -0.0048, 0.2337, 0.7304], ["N", "1a", 0.6929, 0.1031, 0.4036]], "relaxed_in": "r²SCAN+rVV10", "starting_structure": "a measured one from the Crystallography Open Database"}, "values": {"r²SCAN_gap_without_the_coupling_eV": 2.63, "r²SCAN_gap_with_the_coupling_eV": 2.63, "valence_top_at": "zone-boundary point k = (0, 0.5, 0.5)", "conduction_bottom_at": "near k = (0.21, −0.25, 0)", "valence_spin_splitting_meV": 0, "valence_spin_splitting_coefficient_α_eV_Å": "under 0.05", "conduction_spin_splitting_meV": 0}, "ground_state": {"method": "r²SCAN+rVV10", "program": "dft", "energy_above_hull_meV_per_atom": 166, "magnetic_order": "none"}, "notes_on_the_results": {"notes": ["Without the coupling, neither edge is a threefold level that lies clear of the other bands, so no split-off energy is given.", "Spins at the valence edge: the band's two branches lie within 1 meV of each other. Near the zone-boundary point k = (0, 0.5, 0.5) they have no splitting that is linear in k, or one with a coefficient under 0.05 eV Å.", "Spins at the conduction edge: the band's two branches lie within 1 meV of each other. The edge is a valley away from the k-points at which time reversal makes them meet, so it has no linear coefficient.", "The remaining notes are on the crystal's structure and ground state.", "Its volume ends 7% smaller than in the measured structure from which it began. The calculation leaves out thermal and zero-point expansion."]}, "run_times": {"this_property": ["r²SCAN single point, 2 runs (80 atoms): 14 s (18 k-points) and 49 s (60 k-points) on 16 vCPUs.", "r²SCAN single point with band energies, 3 runs (80 atoms, 18 k-points): from 47 s (bands at 84 k-points) to 69 s (bands at 30 k-points) on 16 vCPUs, summing to 2.8 min.", "r²SCAN+SOC single point with band energies (80 atoms, 18 k-points, with a search for the band edges over many further k-points): 3.4 min on 16 vCPUs (Intel Xeon).", "Together these used 1.9 vCPU-hours."]}}